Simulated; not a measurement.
{"formula": "Y6O5F8", "space_group": "P1", "property": "effective masses", "method": {"name": "r²SCAN without spin–orbit coupling or phonons, as the bare bands' conductivity masses, averaged over each edge's carriers at 300 K", "program": "The DFT code and BoltzTraP2 26.3.1", "known_error": "In our tests against HSE06 with spin–orbit coupling, r²SCAN's mean masses were 8% off for the electrons of 12 semiconductors and 13% off for the holes of nine, which were mostly too light."}, "notes": ["A carrier's mass is the harmonic mean over directions.", "The distance to the next band is the least at one k-point, among the states within 0.1 eV of the edge.", "Values are capped at 50 mₑ. A heavier mass is only rough, and the interpolation's noise can make it far too light.", "Coordinates of k are in the reciprocal axes of the conventional cell.", "The remaining notes are on the crystal's structure and ground state.", "The gap in r²SCAN is typically 20 to 30% too narrow, by our tests."], "caution": "The crystal's structure or ground state is in some doubt; see the notes after the results.", "values": {"electron_mass_mₑ": 0.93, "electron_masses_by_direction_mₑ": {"at 20° from the normal to the ac plane": 0.79, "at 15° from [10−1]": 0.98, "at 15° from [111]": 1.1}, "electron_density_of_states_mass_mₑ": 0.87, "effective_density_of_conduction_states_at_300_K_per_cm3": 2.1e+19, "conduction_bottom_at": "Γ", "distance_to_the_next_conduction_band_eV": 0.4, "hole_mass_mₑ": 2.2, "hole_masses_by_direction_mₑ": {"along b": 0.72, "along a": "over 50", "normal to the ab plane": "over 50"}, "hole_density_of_states_mass_mₑ": 8.6, "effective_density_of_valence_states_at_300_K_per_cm3": 6.3e+20, "valence_top_at": "zone-boundary point k = (0.5, 0, 0.5)", "distance_to_the_next_valence_band_eV": 0.19}, "structure": {"cell": {"a": 5.436, "b": 5.49, "c": 8.679, "alpha": 73.81, "beta": 88.69, "gamma": 89.22}, "sites": [["Y", "1a", 0, 0, 0], ["Y", "1a", -0.0002, 0.6811, 0.6643], ["Y", "1a", 0.0029, 0.3472, 0.3122], ["Y", "1a", 0.4057, 0.1777, 0.6523], ["Y", "1a", 0.4355, 0.8048, 0.3423], ["Y", "1a", 0.4458, 0.5433, 0.9667], ["O", "1a", 0.1891, 0.5083, 0.4943], ["O", "1a", 0.192, 0.0202, 0.4802], ["O", "1a", 0.2031, 0.3379, 0.8342], ["O", "1a", 0.2111, 0.6721, 0.1548], ["O", "1a", 0.2163, 0.8484, 0.8204], ["F", "1a", 0.2992, 0.172, 0.1549], ["F", "1a", 0.6437, 0.8746, 0.5583], ["F", "1a", 0.6667, 0.4234, 0.4431], ["F", "1a", 0.6872, 0.7074, 0.1407], ["F", "1a", 0.6803, 0.4104, 0.758], ["F", "1a", 0.7177, 0.8881, 0.839], ["F", "1a", 0.82, 0.3509, 0.0439], ["F", "1a", 0.8226, 0.9971, 0.2797]], "relaxed_in": "r²SCAN", "starting_structure": "a calculated one from the Alexandria database"}, "ground_state": {"method": "r²SCAN", "program": "dft", "energy_above_hull_meV_per_atom": 52, "magnetic_order": "none"}, "notes_on_the_results": {"notes": ["Holes, whose edge lies at the zone-boundary point k = (0.5, 0, 0.5): 0.72 mₑ along b, 170 along a and 800 normal to the ab plane, with a harmonic mean of 2.16. Their density-of-states mass, with all bands and valleys, is 8.58 mₑ. At the edge's own wavevector, the next band lies 0.29 eV lower. Among the states within 0.1 eV of the edge, that vertical distance falls to about 0.19 eV.", "The remaining notes are on the crystal's structure and ground state.", "Another structure of this formula, one from the Materials Project in space group P2_1/c, lies 38 meV per atom below the crystal."]}, "run_times": {"this_property": ["r²SCAN single point with band energies, 5 runs (19 atoms, 36 k-points): from 30 s to 73 s (both of those: bands at 320 k-points) on 16 vCPUs (Intel Xeon), summing to 3.9 min.", "BoltzTraP2, band interpolation and Boltzmann transport (19 atoms, 5 bands, 636 irreducible k-points): 10 s on 4 vCPUs (Intel Xeon).", "Together these used 62 vCPU-minutes."]}}